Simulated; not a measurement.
{"formula": "Sc2Ir2Ga3Al", "space_group": "Cm", "property": "optical response and colour of a metal", "method": {"name": "r²SCAN", "program": "dft", "known_error": "In our tests on 21 metals, its reflectance near 633 nm missed the measured one by 4 percentage points in the median, but by 19 to 28 in copper, TiN and AuAl₂, and in an earlier test by 38 in VN."}, "notes": ["The spectrum is that of independent particles, without local fields or spin–orbit coupling. The free electrons' damping isn't calculated, but taken as 0.1 eV. The transitions between bands are smeared by 0.1 eV, and their lifetimes, which would smooth peaks and dips, are left out.", "A reflectance is a flat surface's at normal incidence, and the colour is that of its mirror reflection in daylight. They and ε are means over polarisations. The film is free-standing and has that mean ε, and the sunlight is AM1.5G. The sphere is far smaller than the wavelength, and a value for a range is a mean over photon energy.", "The lowest plasmon is taken as the first energy at which ε₁ rises through zero with an ε₂ under 2, or under 5 if that zero is sharp. The strongest peak of energy loss can lie far higher. Over 8 eV ε₁ often grazes zero, so the plasmon can be many eV wide, and another zero could have counted. Its energy hasn't been tested against measurement."], "values": {"unscreened_plasma_energy_of_free_electrons_eV": 4.52, "least_unscreened_plasma_energy_over_polarisations_eV": 4.17, "polarisation_of_plasmon_and_onset": "in the direction in which the crystal conducts best", "lowest_plasmon_eV": 17.45, "interband_onset_eV": null, "reflectance_percent": {"450 nm": 45, "550 nm": 52, "633 nm": 56, "650 nm": 57}, "permittivity_at_633_nm": {"ε1": -2.8, "ε2": 16}, "interband_ε2": {"0.5 eV": 48, "0.75 eV": 37, "1 eV": 32, "1.25 eV": 26, "1.5 eV": 21, "2 eV": 16, "3 eV": 14, "5 eV": 8.5}, "plasmonic_quality_−ε1/ε2_at_633_nm": 0.17, "colour_CIELAB": {"L*": 77, "a*": 2, "b*": 6, "C*": 7}, "sunlight_absorbed_by_an_opaque_piece_percent": 42, "daylight_through_a_10_nm_film_percent": 30, "width_of_hyperbolic_range_eV": 0.0, "absorption_of_a_small_sphere_in_water_um2_per_um3": {"400 to 700 nm": 18, "700 to 1350 nm": 5.4}, "mean_interband_ε2_from_800_to_2500_nm": 32}, "structure": {"cell": {"a": 9.597, "b": 4.161, "c": 6.749, "beta": 90.29}, "sites": [["Sc", "2a", 0, 0, 0], ["Sc", "2a", 0.1571, 0, 0.5054], ["Ir", "2a", 0.2819, 0, 0.0017], ["Ir", "2a", 0.8685, 0, 0.5055], ["Ga", "2a", 0.4422, 0, 0.7011], ["Ga", "2a", 0.4424, 0, 0.3021], ["Ga", "2a", 0.7094, 0, 0.8027], ["Al", "2a", 0.7217, 0, 0.1988]], "relaxed_in": "r²SCAN", "starting_structure": "a calculated one from the Open Quantum Materials Database"}, "ground_state": {"method": "r²SCAN", "program": "dft", "energy_above_hull_meV_per_atom": 78, "magnetic_order": "none"}, "notes_on_the_results": {"notes": ["The free electrons' plasma energy is 4.52 eV (5.1 along b, 4.3 at 43° from a and 4.2 at 44° from c). The plasmon is given for light polarised in the direction in which the crystal conducts best. That polarisation's ε₁ first rises through zero at 2.79 eV, but with an ε₂ of 8.1 that is too damped to count as a plasmon. The lowest zero that is sharp, or has little loss, is the plasmon at 17.45 eV.", "For light polarised in the direction in which the crystal conducts best, the ε₂ of the transitions between bands is already over 1 at 0.3 eV, the lowest energy that is looked at, so no onset is given. A clear window, in which it stays under 1 just above the plasmon, is looked for only where the plasmon lies under 5 eV.", "At 633 nm, by axis, ε is −8.5 + 12i along b, −4.8 + 20i along c and 4.8 + 17i along a. Depending on the polarisation, the reflectance runs from 47 to 63%, a contrast of 16 points.", "The absorption of a small sphere of it in water has no strong, clear peak between 0.5 and 5 eV, but rises to 60 μm² per μm³ by 5 eV. The sphere's plasmon needs ε₁ near −3.5 and a small ε₂.", "From 1.16 eV to 5.04 eV, ε₁ is negative for one polarisation and positive for another, and that is the widest of several such stretches. But to count as hyperbolic it has to be larger in size than ε₂ in both, and no such range is 0.05 eV wide. Within that stretch it comes nearest at 2.42 eV, where ε is −2.9 + 9.0i along b and 4.4 + 14i along a."]}, "run_times": {"this_property": ["r²SCAN single point with independent-particle optics (8 atoms, 540 k-points, 270-point k-mesh for the optics, 112 bands, k·p interpolation between the k-points): 2.2 min on 4 vCPUs (AMD EPYC)."]}}